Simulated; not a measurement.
{"formula": "NbFe2Pt3", "space_group": "P4/mmm", "property": "orbital make-up of the electronic states", "method": {"name": "r²SCAN, with Löwdin's projections of the states", "program": "our DFT code", "known_error": "In our tests on 61 crystals, our DFT code and VASP agreed within 0.05 eV on a centre and 1 point on a share nine times in ten, but another choice of orbitals often changes a share by 10 to 60% of itself, and typically moves a centre by 0.1 eV, or by 0.3 for an early metal's d and 0.7 for a metal's p."}, "notes": ["Our DFT code projects the states on free atoms' orbitals, made orthogonal by Löwdin's method, and our own script averages over energy, so counts and shares are approximate.", "A shell's centre is the mean energy of the middle 80% of its filled states, over all its element's atoms, and its marks are the means around their 10% and 90% points. Its count includes its share of the bonds, so a formally empty shell has one too.", "Energies are from the Fermi level, and states are counted down to −12 eV, or −17 for Nb 4d. A shell may have gaps between its marks, so its centre is a mean and needn't be a level. Weight in a distant band can pull a mark far out, and the centre too.", "Densities of states are of both spins, and are converged to about 5%, except beside narrow peaks and in dips. Those at the Fermi level are averaged over about 0.1 eV, so beside a steep edge they take in its tail.", "The rest of the states lies in shells that aren't named, such as most elements' outer s, or in no orbital, as between the atoms. Most metals' empty p shells aren't projected on, so their neighbours' counts and shares take in part of that weight.", "These states are calculated without spin–orbit coupling, which would split Pt 5d.", "The remaining notes are on the crystal's structure and ground state.", "r²SCAN puts the magnetic metals Cr, Fe and Co too low in energy beside many of their compounds, so one that has been made can seem unstable, most of all where that element is among its competing phases.", "r²SCAN can give a metal moments that are too large, or that the real one lacks, and can choose the wrong order."], "values": {"filled_shells": {"Nb 4d": {"electrons_per_atom": 4.2, "centre_eV": -2.71, "lower_mark_eV": -5.9, "upper_mark_eV": -0.5}, "Fe 3d": {"electrons_per_atom": 6.5, "centre_eV": -3.39, "lower_mark_eV": -5.7, "upper_mark_eV": -0.7}, "Pt 5d": {"electrons_per_atom": 9.0, "centre_eV": -3.97, "lower_mark_eV": -6.0, "upper_mark_eV": -1.7}}, "states_at_the_fermi_level_per_eV_per_atom": 0.46, "mean_states_per_eV_per_atom_in_ranges_from_the_fermi_level": {"−1.5 to 0 eV": 0.79, "−0.3 to 0 eV": 0.58, "0 to 0.3 eV": 0.45, "0 to 1.5 eV": 0.83}, "shares_at_the_fermi_level_percent": {"Fe 3d": 46, "Nb 4d": 21, "Pt 5d": 20, "the rest": 13}, "states_at_the_fermi_level_per_eV_per_atom_of_its_element": {"Nb 4d": 0.57, "Fe 3d": 0.64, "Pt 5d": 0.19}}, "structure": {"cell": {"a": 2.774, "c": 11.44}, "sites": [["Nb", "1a", 0, 0, 0], ["Fe", "2g", 0, 0, 0.3406], ["Pt", "1d", 0.5, 0.5, 0.5], ["Pt", "2h", 0.5, 0.5, 0.1778]], "relaxed_in": "r²SCAN", "starting_structure": "a calculated one from the Alexandria database"}, "ground_state": {"method": "r²SCAN", "program": "our DFT code", "energy_above_hull_meV_per_atom": 50, "magnetic_order": "antiferromagnetic"}, "notes_on_the_results": {"notes": ["Within 1.5 eV of the Fermi level the density of states, per eV and atom and averaged over about 0.1 eV, is highest (1.23) at +1.20 eV. Within 1.5 eV of the Fermi level it is lowest (0.44) at +0.10 eV."]}, "run_times": {"this_property": ["Our DFT code, r²SCAN single point with density of states (6 atoms, 507 k-points, 3,456-point k-mesh for the density of states, spin-polarised): 68 s on 16 vCPUs (Intel Xeon)."]}}